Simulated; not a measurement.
{"formula": "NaNd2RuO6", "space_group": "P2_1/c", "property": "relaxed structure and formation energy", "method": {"name": "r²SCAN", "program": "our DFT code", "known_error": "On compounds of trivalent lanthanides with 4f in the core in our tests, it missed measured volumes by 1.5% and five formation enthalpies by 0.1 eV per atom on average. Its competing phases and elements may have used any of our builds. Put on one zero, their energies agreed within 0.13 meV per atom in nine of ten, but about one magnetic run in fifty ended in another state."}, "notes": ["A learned potential took the relaxation's first steps, and DFT finished it. No distortion of lower symmetry was looked for, except any that an order of spins or orbitals brings, so the crystal may be unstable against one.", "The hull is built from a list of measured and predicted phases of these elements, in the same method. Most of those were relaxed by a learned potential and then loosely by DFT, which in a few left the potential's cell as it was.", "A label such as O1 counts that element's sites, in the structure's order.", "The formation energy is relative to bcc Na, double hcp Nd, hcp Ru and O₂ molecules.", "Our list of phases has no other structure of this formula, so none was compared.", "Nd is calculated as trivalent, with its 4f electrons held in the core, so their moment and levels are left out. Its PAW file is pslibrary's, regenerated with an added f projector that was set by agreement with VASP.", "Holding 4f in the core leaves false steps in formation energy from one lanthanide to the next. In our tests against measurement, and relative to La₂O₃, the sesquioxides in plain r²SCAN are bound too weakly by 0.4 eV for each Pr, 0.25 for Nd and 0.1 for Sm, and too strongly by up to 0.1 for Tb to Er and 0.2 for Tm. Gd's and Lu's, with 4f in the valence, are 0.15 and 0.2 too weak on that scale. The steps are smaller in alloys. The energy above the hull mostly cancels these steps. A frozen 4f shell overstates the lanthanides' contraction. In our r²SCAN tests against measured cells, insulators' volumes were typically 2% too large with Pr or Nd and 1 to 2% too small with Dy to Tm, against 0.5% too large with Y, La or Lu.", "The calculation leaves out spin–orbit coupling, which is strong on Ru, and can change or remove the moments, and with them the order and any gap.", "r²SCAN can choose the wrong magnetic order, or give one to a crystal that really has none."], "caution": "Some of these results are doubtful; see the notes after them.", "values": {"formation_energy_eV_per_atom": -2.595, "energy_above_hull_meV_per_atom": 0, "band_gap_eV": 1.48, "gap_is_direct": false, "least_direct_gap_eV": 1.56, "density_g_per_cm3": 6.55, "volume_Å3_per_atom": 12.89, "magnetic_order_without_4f_moments": "antiferromagnetic", "kind_of_order_is_decided_in_this_method": true, "net_moment_without_4f_moments_μB_per_formula_unit": 0.0, "dimensions_of_bonding": 3, "is_polar": false, "nearest_neighbours_Å": {"Ru–O": 1.95, "Na–O": 2.25, "Nd–O": 2.34}, "neighbours": {"Na": "6 O (2 at 2.25, 2 at 2.28 and 2 at 2.31 Å) [NaO₆ octahedron, angles 85 to 95°]", "Nd": "8 O at 2.34 to 2.87 Å [1 more O at 3.35 Å]", "Ru": "6 O (4 at 1.95 and 2 at 1.97 Å) [RuO₆ octahedron]", "O1": "1 Ru at 1.95 Å, 1 Na at 2.28 Å and 3 Nd (1 at 2.38, 1 at 2.64 and 1 at 2.72 Å)", "O2": "1 Ru at 1.97 Å, 1 Na at 2.31 Å and 3 Nd (1 at 2.40, 1 at 2.58 and 1 at 2.87 Å)", "O3": "1 Ru at 1.95 Å, 1 Na at 2.25 Å and 2 Nd at 2.34 and 2.39 Å"}, "shortest_distances_of_other_pairs_Å": {"Na–Nd": 3.2, "Nd–Ru": 3.23, "Nd–Nd": 3.89, "Na–Ru": 3.96}, "lowest_mixture_of_other_formulas": [{"formula": "Nd3RuO7", "space_group": "Cmcm", "share_of_atoms": 0.733, "formation_energy_eV_per_atom": -2.916, "structure_is_from": "the Materials Project"}, {"formula": "Na3RuO4", "space_group": "C2/m", "share_of_atoms": 0.267, "formation_energy_eV_per_atom": -1.598, "structure_is_from": "the Materials Project"}], "energy_above_that_mixture_meV_per_atom": -31}, "measured": ["Measured at an unlisted temperature: a = 5.494 Å, b = 5.901 Å, c = 9.546 Å and β = 124.25° (Gemmill et al., Journal of Solid State Chemistry 177, 3560, 2004; COD 1534462). The relaxed volume is 0.8% larger. In the measured cell, the relaxed fractional coordinates put every atom within 0.02 Å of its measured place.", "The measured magnetic order of its Nd atoms is ferromagnetic, canted, with the Ru moments in type I antiferromagnetic order, at 4 K, by neutron diffraction, on a powder (Aczel et al., arXiv:1304.6687, 2013). The calculation holds the 4f electrons of Nd in the core, and so leaves out their moments.", "The measured ordered moment of its Nd atoms is 2.31 μB, at 4 K, by neutron diffraction, on a powder (Aczel et al., arXiv:1304.6687, 2013). The calculation holds the 4f electrons of Nd in the core, and so leaves out their moments.", "The measured ordered moment of its Ru atoms is 1.62 μB, at 4 K, by neutron diffraction, on a powder (Aczel et al., arXiv:1304.6687, 2013).", "The measured Curie temperature of its Nd atoms is about 14 K, with Ru ordering antiferromagnetically at the same temperature, by neutron diffraction, on a powder (Aczel et al., arXiv:1304.6687, 2013). The calculation holds the 4f electrons of Nd in the core, and so leaves out their moments.", "A real order can be non-collinear, or repeat over a longer distance than any of the few arrangements that are calculated.", "An ordered moment that is measured by neutrons includes the orbital part, and in an antiferromagnet is lowered by zero-point fluctuations of the spins, while a calculated one is the spin within a sphere.", "Measured: volume 12.79 Å³/atom (diffraction)."], "structure": {"cell": {"a": 5.501, "b": 5.923, "c": 9.564, "beta": 124.15}, "sites": [["Na", "2a", 0, 0, 0], ["Nd", "4e", 0.2266, 0.0725, 0.7472], ["Ru", "2d", 0.5, 0, 0.5], ["O", "4e", 0.1579, 0.1733, 0.4493], ["O", "4e", 0.2689, 0.7193, 0.4342], ["O", "4e", 0.3844, 0.0463, 0.2686]], "relaxed_in": "r²SCAN", "before_relaxation": {"source": "a measured one from the Crystallography Open Database", "space_group": "P2_1/c", "cell": {"a": 5.494, "b": 5.901, "c": 9.546, "beta": 124.25}, "sites": [["Na", "2a", 0, 0, 0], ["Nd", "4e", 0.2282, 0.071, 0.7472], ["Ru", "2d", 0.5, 0, 0.5], ["O", "4e", 0.157, 0.1728, 0.4494], ["O", "4e", 0.2693, 0.7192, 0.4334], ["O", "4e", 0.3852, 0.0488, 0.2691]]}}, "notes_on_the_results": {"notes": ["Through its 6 O, Na shares faces with 2 Nd, edges with 4 Nd, and corners with 2 Nd and 6 Ru. Through its 8 O, Nd shares faces with 1 Na and 1 Ru, edges with 2 Na, 4 Nd and 2 Ru, and corners with 1 Na, 6 Nd and 1 Ru. Through its 6 O, Ru shares faces with 2 Nd, edges with 4 Nd, and corners with 6 Na and 2 Nd.", "The relaxed crystal is itself among the listed phases, one from the Materials Project, and the Materials Project or the COD lists a sample in its space group.", "The band gap is indirect, from the zone-boundary point k = (0.5, 0.5, 0) to the zone-boundary point k = (0, 0, 0.5). The least direct gap lies at the zone-boundary point k = (0, 0, 0.5). Here k is in the reciprocal axes of the conventional cell.", "Without a U, the gap in r²SCAN of a compound with moments on an open d shell can be several times too narrow."]}, "run_times": {"relaxation_and_ground_state": ["The learned potential PET-OMat, first guess at the structure, which DFT may not use (20 atoms): 9 s on 4 vCPUs (Intel Xeon).", "Our DFT code, r²SCAN single point, 5 runs (20 atoms): from 13 s (36 k-points, light settings) to 22 s (36 k-points, spin-polarised) on 4 vCPUs (AMD EPYC), summing to 88 s.", "Our DFT code, r²SCAN single point, 9 runs (spin-polarised): from 8 s (20 atoms, 36 k-points, light settings) to 29 s (40 atoms, 16 k-points, light settings) on 16 vCPUs (AMD EPYC), summing to 2.9 min.", "Our DFT code, r²SCAN relaxation (20 atoms, 36 k-points, spin-polarised, 5 steps): 15 s on 16 vCPUs (AMD EPYC).", "Our DFT code, r²SCAN single point with band energies, 2 runs (20 atoms, 150 k-points, spin-polarised): 25 s (bands at 29 k-points) and 40 s (bands at 147 k-points) on 16 vCPUs (AMD EPYC).", "Together these used 75 vCPU-minutes."]}}